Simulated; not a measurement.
{"formula": "TaCr2", "space_group": "P6_3/mmc", "property": "dilute substitutional solute", "of": {"solute": "Mn"}, "method": {"name": "r²SCAN supercell, relaxed in a fixed cell and corrected for its strain", "program": "dft", "known_error": "In pure non-magnetic metals, plain r²SCAN missed 22 measured heats of solution by 0.13 eV on average and up to 0.5, 32 changes of volume by 0.6 Å³ and up to 3.8, with transition metals' the worst, and 18 bindings with a vacancy by 0.07 eV and up to 0.2, and all three heats at saturation were 0.3 to 0.7 eV too high; no compound was checked."}, "notes": ["One atom of Mn took the place of one of Cr or Ta in a supercell of 48 atoms that repeats every 9.4 Å, and the atoms were relaxed in the fixed cell. Each of three unlike sites was calculated.", "An element's sites are numbered in the order in which the structure lists them.", "The values leave out spin–orbit coupling.", "The remaining notes are on the crystal's structure and ground state.", "A real form can lie above another if it is made at high pressure or temperature. DFT can also misrank two forms, as r²SCAN puts rutile above anatase, and hcp Co above bcc.", "r²SCAN puts the magnetic metals Cr, Fe and Co too low in energy beside many of their compounds, so one that has been made can seem unstable, most of all where that element is among its competing phases."], "caution": "The crystal's structure or ground state is in some doubt; see the notes after the results.", "values": {"heat_of_solution_from_its_element_eV": null, "heat_of_solution_at_saturation_eV": null, "change_of_volume_Å3_per_solute_atom": null}, "structure": {"cell": {"a": 4.868, "c": 7.996}, "sites": [["Ta", "4f", "1/3", "2/3", 0.06], ["Cr", "2a", 0, 0, 0], ["Cr", "6h", 0.8302, 0.6604, 0.25]], "relaxed_in": "r²SCAN", "starting_structure": "a measured one from the Crystallography Open Database"}, "ground_state": {"method": "r²SCAN", "program": "dft", "energy_above_hull_meV_per_atom": 72, "magnetic_order": "none"}, "notes_on_the_results": {"notes": ["With the Mn on Cr1, a check fails. It changes the moments of atoms over 5.3 Å away by up to 0.3 μB, so the supercell has left the crystal's magnetic state. With the Mn on Cr2, a check fails. It changes the moments of atoms over 5.4 Å away by up to 0.3 μB, so the supercell has left the crystal's magnetic state. So the numbers below are only as calculated, and none counts as a value.", "Its heat of solution on Cr1 is −0.17 eV, counted from antiferromagnetic δ-Mn (space group Im-3m, lower in r²SCAN than its usual form), so dissolving it gives off heat. By these energies the host lies above a mixture of other phases, and so can't grow in equilibrium. The conditions that those would set stand in for its growth, with a chemical potential, counted from the element at 0 K, of 0.00 eV for Cr. The heat would be −0.05 eV on Cr2 and 0.89 eV on Ta. At saturation the heat on Cr1 is 0.09 eV, with chemical potentials, counted from the elements at 0 K, of −0.26 eV for Mn and 0.00 eV for Cr, in equilibrium with elemental Cr, elemental Ta and solid TaMn (structure by analogy). That heat depends on how stable solid TaMn really is, for which only a predicted structure was used. The higher the heat at saturation, the less dissolves. The host lies 69 meV per atom above its competing phases of other formulas, and is taken as level with them for the chemical potentials, which is a convention: setting them by the host and some of those phases could move a heat by many times that much.", "With the Mn on Cr1, relaxing moves the nearest atoms: 6 Cr by 0.02 Å outwards; 6 Ta by under 0.01 Å. The Mn stays on the site, and as nearest neighbours has 6 Cr at 2.48 Å and 6 Ta at 2.85 Å. By the cell's stress and the host's bulk modulus, each atom of Mn would hardly change the crystal's volume, by 0.1 Å³. The Mn has a moment of 2.24 μB. A real solute's may fluctuate or be screened, which this calculation can't show, and its size and heat depend on it. The cell has a net moment of 1.78 μB, along the solute's. The host's largest moments, up to 0.34 μB, are on 2 Cr at 4.0 Å, 3 Cr at 4.9 Å and 2 Cr at 6.3 Å from the solute's site.", "On Ta the Mn would change the volume by −2.9 Å³, has a moment of 3.64 μB, and has 12 Cr at 2.84 Å and 4 Ta at 2.94 to 2.97 Å.", "No site between the atoms was calculated. Each cell was relaxed again after the Mn had been pushed 0.3 Å off its place, so that no symmetry could hold it. That gained no more than 0.02 eV. A lower form may still have been missed. Zero-point motion and the entropy of vibrations are left out.", "The remaining notes are on the crystal's structure and ground state.", "Another structure of this formula, one from the Materials Project in space group Fd-3m, lies 12 meV per atom below the crystal."]}, "run_times": {"this_property": ["Choice of a supercell: 2 s on 16 vCPUs (Intel Xeon).", "r²SCAN single point, 3 runs (12 atoms, 864 k-points): 55 to 67 s each on 4 vCPUs (Intel Xeon), summing to 3.0 min.", "r²SCAN single point, 6 runs (48 atoms, spin-polarised): from 69 s (3×3×3 k-mesh) to 13 min (6×6×6 k-mesh) on 16 vCPUs (Intel Xeon), summing to 32 min.", "r²SCAN relaxation in a fixed cell, 12 runs (48 atoms, 3×3×3 k-mesh): from 32 s (3 steps) to 9.5 min (spin-polarised, 5 steps) on 16 vCPUs (Intel Xeon), summing to 38 min.", "Together these used 19 vCPU-hours.", "Its runs, timed or not, include those on the perfect crystal, but not any shared ones behind its elements' energies and its competing phases."]}}